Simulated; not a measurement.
{"formula": "Sr2CuIrO6", "space_group": "I4/m", "property": "electric field gradients and quadrupole couplings", "method": {"name": "r²SCAN+U (U = 3 eV on Cu)", "program": "dft", "known_error": "These runs use the DFT code's usual PAW data, as the ground state did."}, "notes": ["The gradients are for atoms at rest. Vzz is the tensor's principal value of largest size. A coupling is the size of eQVzz/h, for the isotope's tabulated quadrupole moment Q (Stone, IAEA, INDC(NDS)-0833, 2021). A site's number counts its element's sites in the structure's order.", "Spin–orbit coupling is left out, which can move the gradients at and beside Ir. In our tests it moved some heavy elements' by next to nothing, and Bi's in Bi₂Se₃ by over half.", "The gradient at Ir depends on how its open d shell is filled, which spin–orbit coupling, left out here, can change. In our tests on four salts of Fe with nearly degenerate d orbitals, the splittings were mostly 1.6 to 3 times too large.", "The remaining notes are on the crystal's structure and ground state.", "The magnetic orders were compared without spin–orbit coupling, which is strong on Ir, and can change which is lowest.", "r²SCAN+U can choose the wrong magnetic order, or give one to a crystal that really has none.", "Where Cu is beyond divalent, the gap and the moments can be false: r²SCAN with a U gave both to LaCuO₃, whose films are paramagnetic metals (Wang et al., arXiv:2504.07369, 2025)."], "caution": "The crystal's structure or ground state is in some doubt; see the notes after the results.", "values": {"sites": {"Sr": {"Vzz_1e21_V_per_m2": -4.33, "asymmetry": 0.04, "isotope": "87Sr", "quadrupole_coupling_size_MHz": 31.9, "highest_NQR_line_MHz": 5.32}, "Cu": {"Vzz_1e21_V_per_m2": -18.8, "asymmetry": 0.0, "isotope": "63Cu", "quadrupole_coupling_size_MHz": 100.0, "highest_NQR_line_MHz": 50.0}, "Ir": {"Vzz_1e21_V_per_m2": -5.54, "asymmetry": 0.08, "Vzz_axis": "along c (towards a neighbouring O)", "isotope": "191Ir", "quadrupole_coupling_size_MHz": 109, "highest_NQR_line_MHz": 54.7}, "O1": {"Vzz_1e21_V_per_m2": 8.03, "asymmetry": 0.01, "isotope": "17O", "quadrupole_coupling_size_MHz": 4.97, "highest_NQR_line_MHz": 1.49}, "O2": {"Vzz_1e21_V_per_m2": 10.6, "asymmetry": 0.03, "isotope": "17O", "quadrupole_coupling_size_MHz": 6.58, "highest_NQR_line_MHz": 1.97}}}, "structure": {"cell": {"a": 5.373, "c": 8.52}, "sites": [["Sr", "4d", 0, 0.5, 0.25], ["Cu", "2a", 0, 0, 0], ["Ir", "2b", 0, 0, 0.5], ["O", "4e", 0, 0, 0.2731], ["O", "8h", 0.1978, 0.3065, 0]], "relaxed_in": "r²SCAN+U (U = 3 eV on Cu)", "starting_structure": "a calculated one, made by putting other elements into a structure from the Materials Project or the Crystallography Open Database and relaxing it with the learned potential PET-OMat"}, "ground_state": {"method": "r²SCAN+U", "program": "dft", "energy_above_hull_meV_per_atom": 0, "magnetic_order": "antiferromagnetic"}, "notes_on_the_results": {"notes": ["By Löwdin's projections in the DFT code, Ir's d orbitals hold 6.57 electrons, and dxy + dx²−y² − (dxz + dyz)/2 − dz² is 0.00, with z along the axis of Vzz. These counts move charge from anions to cations, so they compare only between sites with like neighbours, and to about 0.03 electron. A positive imbalance makes Vzz more positive, but uneven p orbitals, which aren't counted, often outweigh it.", "The gradient at Ir is less sure than the known error says.", "The gradients are those of the magnetic state, whose order, uneven filling of the orbitals or slight distortion can give a site a gradient or an asymmetry that the structure's symmetry forbids. Where it makes a site's atoms differ, the largest is given. Vzz runs from +9.9 to +10.6 at O2. An NQR line leaves out the hyperfine field of that order, which would split it.", "The remaining notes are on the crystal's structure and ground state.", "In its magnetic order, a distortion shifts atoms by up to 0.03 Å, which is averaged out in the structure that is given.", "The electrons with a U may settle in several states, and this is the lowest that a search found in this cell.", "The crystal has moments on Ir, which has no U, and in our tests on such compounds the gap in r²SCAN+U was typically a third of HSE06's."]}, "run_times": {"this_property": ["r²SCAN+U single point with electric field gradients (20 atoms, 256 k-points, spin-polarised): 66 s on 16 vCPUs (Intel Xeon).", "r²SCAN+U single point (20 atoms, 256 k-points, spin-polarised): 2.7 min on 16 vCPUs (AMD EPYC).", "Together these used 61 vCPU-minutes."]}}